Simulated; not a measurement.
{"series": "Al adatoms on metals' fcc (110) faces", "what_changes": "the substrate's metal", "about": "These values are gathered from the members' own records, and the series may have further members that aren't given here. A pair of members is compared in the methods that have both. The methods disagree on it if two put it in opposite orders, each by more than any stated margin, and it's otherwise too close to tell if one is within that margin. Signs are counted likewise. A percentage is null where the mean size is within the margin. Agreement between methods doesn't show that they're right.", "quantities": [{"quantity": "barrier for hopping, in the easiest direction, in eV", "methods_and_checks": ["Plane-wave PAW in the DFT code. Sites and paths were searched on a learned potential that was corrected to each member's first method, and were converged in every semilocal one, while any hybrid's values are single points. A barrier for hopping is the highest saddle on the lowest route that was found from the adatom's lowest site to a copy of it, less that site's energy. On flat faces, mostly of metals, r²SCAN+rVV10's barriers have a median error of 26% against 87 measurements, which misses our mark of 20%."], "members": [{"member": "Al(110)", "r²SCAN+rVV10": 0.615, "PBEsol": 0.557, "RPBE": 0.554}, {"member": "Cu(110)", "r²SCAN+rVV10": 0.229, "PBEsol": 0.232, "RPBE": 0.214}, {"member": "Rh(110)", "note": "Its own record lists a doubt.", "PBEsol": 0.288, "r²SCAN+rVV10": 0.221, "RPBE": 0.25}, {"member": "Ag(110)", "r²SCAN+rVV10": 0.211, "PBEsol": 0.229, "RPBE": 0.189}, {"member": "Ir(110)", "note": "Its own record lists a doubt.", "PBEsol": 0.321, "r²SCAN+rVV10": 0.31, "RPBE": 0.282}], "agreement": {"margin": 0.02, "all methods": {"on_each_member's_sign": {"agree": 5, "disagree": 0}, "on_each_pair's_order": {"agree": 7, "disagree": 0, "too_close_to_tell": 3}}, "PBEsol against r²SCAN+rVV10": {"on_each_member's_sign": {"agree": 5, "disagree": 0}, "on_each_pair's_order": {"agree": 7, "disagree": 0, "too_close_to_tell": 3}, "mean_difference": 0.0082, "mean_absolute_difference_as_percent_of_the_mean_size": 9.9, "mean_absolute_difference_in_changes_between_members_as_percent_of_their_mean_size": 29.5}, "RPBE against r²SCAN+rVV10": {"on_each_member's_sign": {"agree": 5, "disagree": 0}, "on_each_pair's_order": {"agree": 7, "disagree": 0, "too_close_to_tell": 3}, "mean_difference": -0.0194, "mean_absolute_difference_as_percent_of_the_mean_size": 9.8, "mean_absolute_difference_in_changes_between_members_as_percent_of_their_mean_size": 21.5}}}, {"quantity": "barrier for hopping, in any other direction, in eV", "methods_and_checks": ["Plane-wave PAW in the DFT code. Sites and paths were searched on a learned potential that was corrected to each member's first method, and were converged in every semilocal one, while any hybrid's values are single points. A barrier for hopping is the highest saddle on the lowest route that was found from the adatom's lowest site to a copy of it, less that site's energy. On flat faces, mostly of metals, r²SCAN+rVV10's barriers have a median error of 26% against 87 measurements, which misses our mark of 20%."], "members": [{"member": "Al(110)", "r²SCAN+rVV10": 0.988, "PBEsol": 0.943, "RPBE": 0.799}, {"member": "Cu(110)", "r²SCAN+rVV10": 1.136, "PBEsol": 1.142, "RPBE": 0.988}, {"member": "Rh(110)", "note": "Its own record lists a doubt.", "PBEsol": 1.494, "r²SCAN+rVV10": 1.433, "RPBE": 1.314}, {"member": "Ag(110)", "r²SCAN+rVV10": 0.957, "PBEsol": 1.018, "RPBE": 0.826}, {"member": "Ir(110)", "note": "Its own record lists a doubt.", "PBEsol": 1.369, "r²SCAN+rVV10": 1.336, "RPBE": 1.184}], "agreement": {"margin": 0.02, "all methods": {"on_each_member's_sign": {"agree": 5, "disagree": 0}, "on_each_pair's_order": {"agree": 9, "disagree": 1}}, "PBEsol against r²SCAN+rVV10": {"on_each_member's_sign": {"agree": 5, "disagree": 0}, "on_each_pair's_order": {"agree": 9, "disagree": 1}, "mean_difference": 0.0232, "mean_absolute_difference_as_percent_of_the_mean_size": 3.5, "mean_absolute_difference_in_changes_between_members_as_percent_of_their_mean_size": 20.5}, "RPBE against r²SCAN+rVV10": {"on_each_member's_sign": {"agree": 5, "disagree": 0}, "on_each_pair's_order": {"agree": 9, "disagree": 1}, "mean_difference": -0.148, "mean_absolute_difference_as_percent_of_the_mean_size": 12.6, "mean_absolute_difference_in_changes_between_members_as_percent_of_their_mean_size": 12.4}}}, {"quantity": "barrier for exchange with a surface atom, in eV", "methods_and_checks": ["Plane-wave PAW in the DFT code. Sites and paths were searched on a learned potential that was corrected to each member's first method, and were converged in every semilocal one, while any hybrid's values are single points. In an exchange the adatom takes a surface atom's place, and that atom becomes the adatom. On flat faces, mostly of metals, r²SCAN+rVV10's barriers have a median error of 26% against 87 measurements, which misses our mark of 20%."], "members": [{"member": "Al(110)", "r²SCAN+rVV10": 0.651, "PBEsol": 0.544, "RPBE": 0.529}, {"member": "Cu(110)", "r²SCAN+rVV10": 0.236, "PBEsol": 0.233, "RPBE": 0.179}, {"member": "Rh(110)", "note": "Its own record lists a doubt.", "PBEsol": 0.714, "r²SCAN+rVV10": 0.502, "RPBE": 0.569}, {"member": "Ag(110)", "r²SCAN+rVV10": 0.174, "PBEsol": 0.19, "RPBE": 0.115}, {"member": "Ir(110)", "note": "Its own record lists a doubt.", "PBEsol": 1.045, "r²SCAN+rVV10": 0.949, "RPBE": 0.839}], "agreement": {"margin": 0.02, "all methods": {"on_each_member's_sign": {"agree": 5, "disagree": 0}, "on_each_pair's_order": {"agree": 9, "disagree": 1}}, "PBEsol against r²SCAN+rVV10": {"on_each_member's_sign": {"agree": 5, "disagree": 0}, "on_each_pair's_order": {"agree": 9, "disagree": 1}, "mean_difference": 0.0428, "mean_absolute_difference_as_percent_of_the_mean_size": 17.3, "mean_absolute_difference_in_changes_between_members_as_percent_of_their_mean_size": 37.5}, "RPBE against r²SCAN+rVV10": {"on_each_member's_sign": {"agree": 5, "disagree": 0}, "on_each_pair's_order": {"agree": 9, "disagree": 1}, "mean_difference": -0.0562, "mean_absolute_difference_as_percent_of_the_mean_size": 16.5, "mean_absolute_difference_in_changes_between_members_as_percent_of_their_mean_size": 21.9}}}, {"quantity": "adsorption energy, in eV", "methods_and_checks": ["Plane-wave PAW in the DFT code. Sites and paths were searched on a learned potential that was corrected to each member's first method, and were converged in every semilocal one, while any hybrid's values are single points. An adsorption energy is from the clean slab and the free atom, and is negative where the atom binds. Against 26 measured adsorption energies of metal atoms, nearly all on metals, r²SCAN+rVV10's median error is 26% (0.53 eV; always guessing the measured median gives 15%), and it binds too strongly in 21. That misses our mark of 10%."], "members": [{"member": "Al(110)", "r²SCAN+rVV10": -3.742, "PBEsol": -3.8, "RPBE": -3.22}, {"member": "Cu(110)", "r²SCAN+rVV10": -4.079, "PBEsol": -4.15, "RPBE": -3.318}, {"member": "Rh(110)", "note": "Its own record lists a doubt.", "PBEsol": -5.593, "r²SCAN+rVV10": -5.436, "RPBE": -4.704}, {"member": "Ag(110)", "r²SCAN+rVV10": -3.492, "PBEsol": -3.699, "RPBE": -2.788}, {"member": "Ir(110)", "note": "Its own record lists a doubt.", "PBEsol": -5.776, "r²SCAN+rVV10": -5.774, "RPBE": -4.877}], "agreement": {"margin": 0.02, "all methods": {"on_each_member's_sign": {"agree": 5, "disagree": 0}, "on_each_pair's_order": {"agree": 10, "disagree": 0}}, "PBEsol against r²SCAN+rVV10": {"on_each_member's_sign": {"agree": 5, "disagree": 0}, "on_each_pair's_order": {"agree": 10, "disagree": 0}, "mean_difference": -0.099, "mean_absolute_difference_as_percent_of_the_mean_size": 2.2, "mean_absolute_difference_in_changes_between_members_as_percent_of_their_mean_size": 8.1}, "RPBE against r²SCAN+rVV10": {"on_each_member's_sign": {"agree": 5, "disagree": 0}, "on_each_pair's_order": {"agree": 10, "disagree": 0}, "mean_difference": 0.723, "mean_absolute_difference_as_percent_of_the_mean_size": 16.1, "mean_absolute_difference_in_changes_between_members_as_percent_of_their_mean_size": 12.9}}}]}